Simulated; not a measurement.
{"formula": "Sr3Fe3TaSi2O14", "space_group": "P321", "property": "electric field gradients and quadrupole couplings", "method": {"name": "r²SCAN+U (U = 2.5 eV on Fe)", "program": "dft", "known_error": "In our tests on 74 crystals, none a known magnet or with a U, 83 quadrupole couplings lay typically 10% from the measured ones, but small ones can be far off, and in four salts with nearly degenerate d orbitals Fe's Mössbauer splittings were mostly 1.6 to 3 times too large."}, "notes": ["The gradients are for atoms at rest. Vzz is the tensor's principal value of largest size. A coupling is the size of eQVzz/h, for the isotope's tabulated quadrupole moment Q (Stone, IAEA, INDC(NDS)-0833, 2021). A site's number counts its element's sites in the structure's order.", "Spin–orbit coupling is left out, which can move the gradients at and beside Ta. In our tests it moved some heavy elements' by next to nothing, and Bi's in Bi₂Se₃ by over half.", "The remaining notes are on the crystal's structure and ground state.", "In our tests on oxides, the gap in r²SCAN with a U missed measured ones by 0.5 eV on average, and was about as often too wide as too narrow.", "r²SCAN+U can choose the wrong magnetic order, or give one to a crystal that really has none."], "caution": "The crystal's structure or ground state is in some doubt; see the notes after the results.", "structure": {"cell": {"a": 8.324, "c": 5.15}, "sites": [["Sr", "3e", 0.4303, 0, 0], ["Fe", "3f", 0.7515, 0, 0.5], ["Ta", "1a", 0, 0, 0], ["Si", "2d", "1/3", "2/3", 0.4608], ["O", "2d", "1/3", "2/3", 0.7716], ["O", "6g", 0.0859, 0.2193, 0.7706], ["O", "6g", 0.1671, 0.6923, 0.3292]], "relaxed_in": "r²SCAN+U (U = 2.5 eV on Fe)", "starting_structure": "a calculated one from the Materials Cloud three-dimensional crystals database, as copied in the data set Massive Atomic Diversity"}, "values": {"sites": {"Sr": {"Vzz_1e21_V_per_m2": -2.32, "asymmetry": 0.77, "isotope": "87Sr", "quadrupole_coupling_size_MHz": 17.1, "highest_NQR_line_MHz": 2.71}, "Fe": {"Vzz_1e21_V_per_m2": -6.12, "asymmetry": 0.0}, "Ta": {"Vzz_1e21_V_per_m2": -11.7, "asymmetry": 0.03, "isotope": "181Ta", "quadrupole_coupling_size_MHz": 900, "highest_NQR_line_MHz": 193}, "Si": {"Vzz_1e21_V_per_m2": -2.79, "asymmetry": 0.01}, "O1": {"Vzz_1e21_V_per_m2": 3.74, "asymmetry": 0.0, "Vzz_axis": "along c (towards a neighbouring Si)", "isotope": "17O", "quadrupole_coupling_size_MHz": 2.31, "highest_NQR_line_MHz": 0.694}, "O2": {"Vzz_1e21_V_per_m2": 2.62, "asymmetry": 0.58, "Vzz_axis": "towards a neighbouring Fe", "isotope": "17O", "quadrupole_coupling_size_MHz": 1.62, "highest_NQR_line_MHz": 0.46}, "O3": {"Vzz_1e21_V_per_m2": 4.9, "asymmetry": 0.39, "Vzz_axis": "at 18° to its shortest bond (to Si)", "isotope": "17O", "quadrupole_coupling_size_MHz": 3.03, "highest_NQR_line_MHz": 0.884}}}, "ground_state": {"method": "r²SCAN+U", "program": "dft", "energy_above_hull_meV_per_atom": 10, "magnetic_order": "ferrimagnetic", "kind_of_order_is_decided_in_this_method": false}, "notes_on_the_results": {"notes": ["By Löwdin's projections, O1's p orbital along the axis of Vzz holds 1.64 electrons, and the two across it 1.75 each on average; O2's p orbital along the axis of Vzz holds 1.65 electrons, and the two across it 1.71 each on average; O3's p orbital along the axis of Vzz holds 1.65 electrons, and the two across it 1.76 each on average. These counts move charge from anions to cations, so they compare only between sites with like neighbours, and to about 0.03 electron. So small an imbalance says little about the gradient.", "The gradients are those of the magnetic state, whose order, uneven filling of the orbitals or slight distortion can give a site a gradient or an asymmetry that the structure's symmetry forbids. Where it makes a site's atoms differ, the largest is given. Vzz runs from +2.54 to +2.62 at O2. An NQR line leaves out the hyperfine field of that order, which would split it.", "The remaining notes are on the crystal's structure and ground state.", "The magnetic order is undecided, since most of the net moment is that of Fe spins, alone or in chains or layers, on which the other spins' couplings largely cancel, and no order was obtained that differs only in that these alternate.", "A non-collinear magnetic order, of which none was calculated, is likely to be lower."]}, "run_times": {"this_property": ["r²SCAN+U single point with electric field gradients (23 atoms, 200 k-points, spin-polarised): 58 s on 16 vCPUs (AMD EPYC).", "r²SCAN+U single point (23 atoms, 200 k-points, spin-polarised): 51 s on 16 vCPUs (AMD EPYC).", "Together these used 29 vCPU-minutes."]}}